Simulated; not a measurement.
{"formula": "CdH2SBr2", "space_group": "Cmc2_1", "property": "electric field gradients and quadrupole couplings", "method": {"name": "r²SCAN+rVV10", "program": "dft", "known_error": "In our tests on 74 crystals, 83 quadrupole couplings of various elements lay typically 10% from the measured ones, and within 25% four times in five, though small ones can be far off."}, "notes": ["The gradients are for atoms at rest. Vzz is the tensor's principal value of largest size. A coupling is the size of eQVzz/h, for the isotope's tabulated quadrupole moment Q (Stone, IAEA, INDC(NDS)-0833, 2021).", "Our tests had no ²H.", "The remaining notes are on the crystal's structure and ground state.", "The gap in r²SCAN+rVV10 is typically 20 to 30% too narrow, by our tests."], "caution": "Some of these results are doubtful; see the notes after them.", "values": {"sites": {"Cd": {"Vzz_1e21_V_per_m2": 4.22, "asymmetry": 0.51}, "H": {"Vzz_1e21_V_per_m2": 1.9, "asymmetry": 0.08, "isotope": "2H", "quadrupole_coupling_size_MHz": 0.131, "highest_NQR_line_MHz": 0.101}, "S": {"Vzz_1e21_V_per_m2": -14.2, "asymmetry": 0.88, "isotope": "33S", "quadrupole_coupling_size_MHz": 23.8, "highest_NQR_line_MHz": 13.4}, "Br": {"Vzz_1e21_V_per_m2": -18.5, "asymmetry": 0.24, "Vzz_axis": "at 33° to the line to its nearest atom, an H", "isotope": "79Br", "quadrupole_coupling_size_MHz": 138, "highest_NQR_line_MHz": 69.7}}}, "structure": {"cell": {"a": 10.815, "b": 7.266, "c": 6.534}, "sites": [["Cd", "4a", 0, 0.1032, 0], ["H", "8b", 0.0909, 0.321, 0.3744], ["S", "4a", 0, 0.3856, 0.2505], ["Br", "8b", 0.1671, 0.1279, 0.6931]], "relaxed_in": "r²SCAN+rVV10", "starting_structure": "a calculated one from the Alexandria database"}, "ground_state": {"method": "r²SCAN+rVV10", "program": "dft", "energy_above_hull_meV_per_atom": 39, "magnetic_order": "none"}, "notes_on_the_results": {"notes": ["By Löwdin's projections, Br's p orbital along the axis of Vzz holds 1.95 electrons, and the two across it 1.84 each on average. These counts move charge from anions to cations, so they compare only between sites with like neighbours, and to about 0.03 electron. In our tests an imbalance of under 0.2 electron followed the gradient poorly.", "Where the asymmetry is near 1, Vzz's sign and axis say little."]}, "run_times": {"this_property": ["r²SCAN+rVV10 single point with electric field gradients (12 atoms, 150 k-points): 29 s on 4 vCPUs (Intel Xeon).", "r²SCAN+rVV10 single point (12 atoms, 150 k-points): 38 s on 4 vCPUs (Intel Xeon).", "Together these used 4.5 vCPU-minutes."]}}